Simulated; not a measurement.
{"formula": "ZrPoO", "space_group": "P4/nmm", "property": "a calculation that gave no result", "of": {"calculation": "an absorption spectrum with spin–orbit coupling", "settings": {"gap": "HSE06", "wavelength": 589, "thickness": 500}}, "method": {"name": "an absorption spectrum with spin–orbit coupling, for the crystal as relaxed in r²SCAN+rVV10", "program": "dft"}, "notes": ["The remaining notes are on the crystal's structure and ground state.", "Nearly all the compounds of Po from which the hull is built are copies of like elements' compounds, so a missing competing phase is likelier than usual.", "The ground state's two gaps alone don't show whether spin–orbit coupling has inverted the bands.", "Without spin–orbit coupling, the gap in r²SCAN+rVV10 of a compound of Pb, Bi or Po can be far wider than the real one, as it is in PbTe and Bi₂Te₃.", "With spin–orbit coupling a gap in r²SCAN+rVV10 is usually too narrow, unless the bands are inverted, so it needn't be nearer the real one than the gap without."], "structure": {"origin_choice": 2, "cell": {"a": 3.694, "c": 9.264}, "sites": [["Zr", "2c", 0.25, 0.25, 0.1263], ["Po", "2c", 0.25, 0.25, 0.6821], ["O", "2a", 0.75, 0.25, 0]], "relaxed_in": "r²SCAN+rVV10", "starting_structure": "a guess, made by putting other elements into another crystal's structure, with its cell estimated from like compounds, by learned potentials and a fit to DFT's volumes"}, "ground_state": {"method": "r²SCAN+rVV10", "program": "dft", "energy_above_hull_meV_per_atom": 24, "magnetic_order": "none"}, "notes_on_the_results": {"notes": ["With spin–orbit coupling r²SCAN's bands have no gap, against 0.49 eV without it, and a metal's spectrum with the coupling hasn't been set up here."]}, "run_times": {"this_calculation": ["r²SCAN single point, 2 runs (6 atoms): 7 s (72 k-points) and 10 s (294 k-points) on 4 vCPUs (Intel Xeon).", "r²SCAN single point with band energies, 2 runs (6 atoms, 196 k-points): 9 s (bands at 17 k-points) and 18 s (bands at 95 k-points) on 4 vCPUs (Intel Xeon).", "r²SCAN+SOC single point with band energies (6 atoms, 100 k-points, with a search for the band edges over many further k-points): 95 s on 16 vCPUs (Intel Xeon).", "Together these used 28 vCPU-minutes."]}}